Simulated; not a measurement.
{"formula": "K2Zn(SeO4)2·6H2O", "space_group": "P2_1/c", "property": "relaxed structure and formation energy", "method": {"name": "r²SCAN", "program": "dft", "known_error": "On oxides and halides in our tests, it missed measured formation enthalpies by 0.07 eV per atom and volumes by 1% on average. Its competing phases and elements may have used any of our builds. Put on one zero, their energies agreed within 0.13 meV per atom in nine of ten, but about one magnetic run in fifty ended in another state."}, "notes": ["The hull is built from a list of measured and predicted phases of these elements, in the same method. Most of those were relaxed by a learned potential and then loosely by DFT, which in a few left the potential's cell as it was.", "The formation energy leaves out zero-point energy, which matters with so much hydrogen.", "A label such as H1 counts that element's sites, in the structure's order.", "Our list of phases has no other structure of this formula, so none was compared.", "The gap in r²SCAN is typically 20 to 30% too narrow, by our tests."], "structure": {"cell": {"a": 6.278, "b": 12.307, "c": 9.134, "beta": 103.84}, "sites": [["K", "4e", 0.3407, 0.162, 0.6388], ["Zn", "2a", 0, 0, 0], ["H", "4e", 0.0049, 0.1884, 0.8592], ["H", "4e", 0.073, 0.5991, 0.7648], ["H", "4e", 0.0987, 0.123, 0.2517], ["H", "4e", 0.3175, 0.0833, 0.2132], ["H", "4e", 0.3342, 0.5558, 0.398], ["H", "4e", 0.3327, 0.6398, 0.5277], ["Se", "4e", 0.2761, 0.6333, 0.0856], ["O", "4e", 0.0325, 0.6741, 0.1038], ["O", "4e", 0.036, 0.1141, 0.8308], ["O", "4e", 0.1697, 0.1112, 0.1685], ["O", "4e", 0.254, 0.5679, 0.9261], ["O", "4e", 0.2936, 0.5647, 0.4948], ["O", "4e", 0.3908, 0.5517, 0.2256], ["O", "4e", 0.4392, 0.7391, 0.0904]], "relaxed_in": "r²SCAN", "before_relaxation": {"source": "a measured one from the Crystallography Open Database", "space_group": "P2_1/c", "cell": {"a": 6.279, "b": 12.396, "c": 9.214, "beta": 104.2}, "sites": [["K", "4e", 0.3393, 0.16, 0.6383], ["Zn", "2a", 0, 0, 0], ["H", "4e", 0.019, 0.1684, 0.853], ["H", "4e", 0.05, 0.6039, 0.745], ["H", "4e", 0.125, 0.12, 0.226], ["H", "4e", 0.282, 0.0836, 0.194], ["H", "4e", 0.327, 0.561, 0.422], ["H", "4e", 0.338, 0.622, 0.524], ["Se", "4e", 0.2725, 0.6346, 0.0858], ["O", "4e", 0.0322, 0.6758, 0.1046], ["O", "4e", 0.0363, 0.1125, 0.8334], ["O", "4e", 0.169, 0.11, 0.1674], ["O", "4e", 0.2475, 0.571, 0.9285], ["O", "4e", 0.2936, 0.5655, 0.4942], ["O", "4e", 0.3869, 0.5534, 0.2228], ["O", "4e", 0.4366, 0.738, 0.0912]]}}, "values": {"formation_energy_eV_per_atom": -1.176, "energy_above_hull_meV_per_atom": 0, "cohesive_energy_eV_per_atom": 3.63, "band_gap_eV": 4.58, "gap_is_direct": false, "least_direct_gap_eV": 4.66, "density_g_per_cm3": 2.61, "volume_Å3_per_atom": 11.05, "magnetic_order": "none", "dimensions_of_bonding": 3, "is_polar": false, "nearest_neighbours_Å": {"H–O": 0.98, "Se–O": 1.64, "Zn–O": 2.02, "K–O": 2.74}, "neighbours": {"K": "8 O (7 at 2.74 to 3.03 and 1 at 3.40 Å) [2 more O at 3.77 to 3.82 Å]", "Zn": "6 O (2 at 2.02 and 4 at 2.14 Å) [ZnO₆ octahedron]", "H1, H3 and H4": "1 O at 0.98 Å, facing 1 O at 1.75 to 1.83 Å (O–H···O 168 to 174°)", "H2, H5 and H6": "1 O at 0.98 to 0.99 Å, facing 1 O at 1.68 to 1.70 Å (O–H···O 171 to 177°)", "Se": "4 O (1 at 1.64, 2 at 1.65 and 1 at 1.66 Å) [SeO₄ tetrahedron]", "O1 and O6": "1 Se at 1.65 to 1.66 Å and 1 K at 2.74 to 2.82 Å", "O2 and O3": "2 H at 0.98 to 0.99 Å (106 to 107° apart), 1 Zn at 2.14 Å and 1 K at 2.95 to 3.03 Å", "O4": "1 Se at 1.64 Å and 2 K at 2.98 and 3.40 Å", "O5": "2 H at 0.98 and 0.99 Å (106° apart) and 1 Zn at 2.02 Å", "O7": "1 Se at 1.65 Å and 2 K at 2.81 and 2.93 Å"}, "shortest_distances_of_other_pairs_Å": {"K–Se": 3.53}, "lowest_mixture_of_other_formulas": [{"formula": "ZnSeO4·6H2O", "space_group": "P4_12_12", "share_of_atoms": 0.774, "formation_energy_eV_per_atom": -1.054, "structure_is_from": "the Materials Project"}, {"formula": "K2SeO4", "space_group": "Pnma", "share_of_atoms": 0.226, "formation_energy_eV_per_atom": -1.55, "structure_is_from": "the Materials Project"}], "energy_above_that_mixture_meV_per_atom": -10}, "measured": ["Measured at 298 K: a = 6.279 Å, b = 12.396 Å, c = 9.214 Å and β = 104.20° (Inorganic Chemistry, 2013; COD 4336037). The relaxed volume is 1.4% smaller. In the measured cell, the relaxed fractional coordinates put every atom but H within 0.07 Å of its measured place, and every H within 0.33 Å. A measured place of H is often rough, above all where it was found with X-rays, which hardly see H and put it too near the atom that it is bonded to."], "notes_on_the_results": {"notes": ["DFT reaches this structure both by itself and after a learned potential has taken the relaxation's first steps. No distortion of lower symmetry was looked for, except any that an order of spins or orbitals brings, so the crystal may be unstable against one.", "The formation energy is relative to bcc K, hcp Zn, H₂ molecules, trigonal Se and O₂ molecules.", "The relaxed crystal is itself among the listed phases, one from the Materials Project, and the Materials Project or the COD lists a sample in its space group.", "No moments survive from a start with parallel spins.", "The band gap is indirect, from the zone-boundary point k = (0.5, 0, 0) to Γ. The least direct gap lies at Γ. Here k is in the reciprocal axes of the conventional cell."]}, "run_times": {"relaxation_and_ground_state": ["The learned potential PET-MAD, first guess at the structure, which DFT may not use (62 atoms): 24 s on 4 vCPUs (AMD EPYC).", "r²SCAN single point, 3 runs (62 atoms): from 18 s (12 k-points, spin-polarised) to 18 s (63 k-points) on 16 vCPUs (AMD EPYC), summing to 54 s.", "r²SCAN relaxation, 2 runs (62 atoms, 12 k-points): 17 s (6 steps) and 20 s (8 steps) on 16 vCPUs (AMD EPYC).", "r²SCAN single point with band energies, 2 runs (62 atoms, 12 k-points): 16 s (bands at 20 k-points) and 36 s (bands at 69 k-points) on 16 vCPUs (AMD EPYC).", "Together these used 40 vCPU-minutes."]}}